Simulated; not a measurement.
{"formula": "Sc2Si2O7", "space_group": "C2/m", "property": "point defect", "of": {"defect": "O vacancy", "site": ["O", "2c", 0, 0, 0.5]}, "method": {"name": "DD-RSH-CAM supercell at one k-point, with the atoms held where r²SCAN left them after a search in PBEsol, and corrected for its size", "program": "VASP 6.6.1, with our DFT code for the band gap and the permittivities, and pydefect 0.10.1 for the correction", "known_error": "Seven anion vacancies' levels were 0.2 eV from measured ones on average."}, "notes": ["Charges from +2 to 0 were calculated, in a supercell of 88 atoms whose images lie 10.2 Å apart. There, at one mean-value k-point, away from Γ, VASP relaxed nine defect structures with PBEsol, and then, with r²SCAN, the best at each charge that the defect held. A relaxation stops, often at its first step in the second functional, once it is predicted to gain under 4 meV more in the first or 8 meV in the second, and that gain is counted. One that runs out of steps may have up to 50 meV left. The size correction (after Kumagai and Oba) uses a static permittivity of 8.6 to 11.3 by axis. Of three sites it is on the one that is lowest at a charge of +2, by 0.90 and 1.89 eV in PBEsol. Its other charges were started only there, and on another site its levels may differ.", "In our tests on nine oxides of Zn, Cd or main-group metals, DD-RSH-CAM's gap was always wider than the measured one, by 0.7 eV on average. So this gap may be too wide, and levels may lie nearer one edge or both than is given.", "The remaining notes are on the crystal's structure and ground state.", "The gap in r²SCAN is typically 20 to 30% too narrow, by our tests."], "caution": "Some of these results are doubtful; see the notes after them.", "values": {"host_band_gap_eV": 8.71, "stable_charges": [2, 0], "further_charges_may_be_stable": true, "transition_levels": [{"charges": "+2/0", "above_valence_band_eV": 5.39, "below_conduction_band_eV": 3.32}]}, "structure": {"cell": {"a": 6.514, "b": 8.5, "c": 4.688, "beta": 102.81}, "sites": [["Sc", "4g", 0, 0.3097, 0], ["Si", "4i", 0.2239, 0, 0.408], ["O", "2c", 0, 0, 0.5], ["O", "4i", 0.3939, 0, 0.7204], ["O", "8j", 0.2359, 0.1575, 0.2131]], "relaxed_in": "r²SCAN", "starting_structure": "a measured one from the Crystallography Open Database"}, "ground_state": {"method": "r²SCAN", "program": "our DFT code", "energy_above_hull_meV_per_atom": 0, "magnetic_order": "none"}, "notes_on_the_results": {"notes": ["VASP then ran DD-RSH-CAM on three of the defect's structures and on the perfect cell, with the atoms held. Those are the states that were stable in r²SCAN or might become so, and the hybrid hasn't tested any other charge. The valence-band top is the perfect cell's highest level, moved by r²SCAN's step from its k-point to the true top, and the gap of 8.7 eV is DD-RSH-CAM's by our DFT code. DD-RSH-CAM's share of exact exchange falls from 100% at short range to 30% at long range, which is the inverse of the crystal's electronic permittivity, and is half way between at 0.3 Å.", "As the Fermi level rises through the gap, the defect's charge goes from +2 to 0. (+2/0) lies 5.39 eV above the valence-band top and 3.32 eV below the conduction-band bottom. It takes more than one electron at once (negative U), and there the charge +1 lies 1.84 eV higher. No negative state was found to be stable in the gap.", "Counting from the valence-band top, the study from r²SCAN's energies, in HSE06's gap of 6.4 eV, has (+2/0) at 3.80 eV. That puts (+2/0) 2.59 eV below HSE06's conduction-band bottom.", "At a charge of +2, its 2 nearest Si (at first 1.61 Å away) move about 0.7 Å outwards. At a charge of 0, its 2 nearest Si (at first 1.61 Å away) move about 0.35 Å inwards.", "No run was made at a negative charge, since the search stops where PBEsol shows no level of the defect's own for more electrons, so such a state isn't ruled out."]}, "run_times": {"this_property": ["Our DFT code, r²SCAN DFPT permittivity and Born charges with their ground state (11 atoms, 80 k-points, further k-points of its own for the field's response): 6 s on 16 vCPUs (AMD EPYC).", "Our DFT code, RPA@r²SCAN dielectric matrix at one q-point with its ground state (11 atoms, 5 k-points, 1,136 empty bands, 150 eV screening cutoff): 10 s on 16 vCPUs (AMD EPYC).", "Our DFT code, DD-RSH-CAM single point (11 atoms, 48 k-points): 16 s on 16 vCPUs (AMD EPYC).", "Our DFT code, DD-RSH-CAM's screened stand-in single point with band energies (11 atoms, 48 k-points, bands at 2 k-points): 38 s on 16 vCPUs (AMD EPYC).", "Our DFT code, r²SCAN single point (11 atoms, 80 k-points): 6 s on 4 vCPUs (AMD EPYC).", "Our DFT code, HSE06 single point with band energies (11 atoms, 48 k-points, bands at 2 k-points): 16 s on 16 vCPUs (AMD EPYC).", "Our DFT code, r²SCAN single point with band energies (11 atoms, 144 k-points, bands at 4 k-points): 8 s on 4 vCPUs (AMD EPYC).", "Our DFT code, r²SCAN DFPT Γ-point phonons, permittivity and Born charges with their ground state (11 atoms, 80 k-points, further k-points of its own for the field's response): 67 s on 16 vCPUs (Intel Xeon).", "pydefect, finite-size charge corrections, 10 runs: 2 to 3 s each on 4 vCPUs (AMD EPYC), summing to 22 s.", "Its runs, timed or not, include those on the perfect crystal, and the semilocal search for the defect's structures."]}}